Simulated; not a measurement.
{"step": "SiCl3N(C(CH3)(NCH3))(CH3)* → SiCl2N(C(CH3)(NCH3))(CH3)* + Cl*", "face": "NiSi₂(111)", "about": "Part of a network of reactions for the thermal atomic layer deposition of NiSi2 on itself. The slab was cut from the crystal at rev-vdW-DF2's lattice (a = 5.437 Å), and is 10.9 Å thick, with its lowest 50% of atoms held and Si outermost. In rev-vdW-DF2 it had the lowest surface energy of 18 endings of 9 low-index faces that aren't polar, each in its smallest cell, at chemical potentials midway between those of the film's equilibria with its two neighbouring solids. In rev-vdW-DF2's tests of this slab with Cl, CO and an adatom, a finer k-mesh than the energies' moved an energy of adsorption by up to 0.02 eV (2.5%), a wider cell (where the site was the same) by 0.009 eV (1.1%), and more held layers by 0.01 eV (1.2%), where the percentages are of those energies' mean size.", "method": "Plane-wave PAW DFT in our DFT code. rev-vdW-DF2 made the structures and vibrations, from starts that learned potentials proposed, and r²SCAN+rVV10, optB88-vdW and RPBE are single points on those structures. optB88-vdW is close kin to rev-vdW-DF2, so their agreement shows little, and RPBE has no dispersion, so it binds large fragments too weakly. A star marks what is adsorbed. Each fragment is alone in its cell on a clean face, where a film that grows is crowded and rough. Energies are electronic, with no zero-point energy unless they say so. The slab is Ni48Si96, with its lowest 72 atoms held, in a cell of 1.54 nm² by 30 Å, with a dipole correction. Its k-mesh is 2×2 shifted for structures and 2×2 shifted for energies, which are extrapolated from a Gaussian smearing of 0.2 eV. Each energy had a search for lower electronic states. rev-vdW-DF2's also tested for a magnet, and the other methods have spin only where it found one. Wavenumbers are with the slab held still, so by the reduced mass the stretch of a bond to one of its atoms is too low, by up to about half where that atom is much the lighter. Reactants and products are each at their lowest found, and apart, from runs that aren't among those timed here. For a metal complex that any cycle doses, a whole silane, H2, O2, O3 and N2O, that is only among the forms in which it lands from the gas. Free molecules and solids were relaxed in rev-vdW-DF2 too, in cells and meshes of their own, and each method has one cutoff for them and the slab. Atoms count as bonded within 1.22 times the sum of their covalent radii plus 0.1 Å, and hollows of different stacking aren't told apart.", "search": "The learned potential PET-MAD began 18 scans and 40 guesses with the bonds half made, and refined the lowest, which it also tried at 24 other places. Another learned potential climbed from 32 copies of the lowest tops. DFT tried 3 of the lowest paths, and a lower one may exist. Moves between sites and conformers are taken to be faster than the step. One calculator jumped between all these structures, which is the likely cause of any warning on its trajectory's energy.", "known_errors": ["Against 15 barriers of small molecules on Ru, Rh, Ir and NiAl, derived from measurements (three are those of functionals that match molecular beams, one of them RPBE), the mean absolute error was 0.41 eV (46% of the mean size) in rev-vdW-DF2, 0.50 (55%) in r²SCAN+rVV10, 0.35 (39%) in optB88-vdW and 0.16 (18%) in RPBE. On average rev-vdW-DF2 put the 7 from the gas 0.56 eV (77%) too low, the 5 splittings on the surface 0.29 eV (31%) too low and the 3 recombinations 0.28 eV (22%) too high. In rev-vdW-DF2, 29 differences between them of over 0.2 eV (0.87 on average) were 58% off, and 86% had the right sign. So rev-vdW-DF2 missed our pass mark (0.2 eV and 25%, with differences under 50% off and 85% right in sign). RPBE met it. Trends between faces are barely tested. No measured case had a halogen, a precursor or a large ligand, or was on Mo or a silicide.", "A random 162 steps were searched again on PET-MAD alone, about three times as hard and from another seed. In rev-vdW-DF2 its top was over 0.1 eV lower (about 14% of a typical barrier) in 24, and that much higher in 11. Only 10 of the lower ones were converged saddles that lead to the products, and those were at most 0.5 eV lower.", "As a test of the program alone, VASP made r²SCAN+rVV10 single points on the same structures for 1099 steps of smaller fragments without spin. Its barriers differed from our DFT code's by a mean 0.004 eV (0.6% of their mean size), and by at most 0.03."], "outcome": "The top is a saddle that was converged on DFT's forces, with a negative curvature along its mode. DFT relaxations from its two sides gave the structures before and after it. Those could stop at 0.05 eV/Å, so either may be a shelf and no true minimum. The saddle's mode hardly changes the reacting Si–Cl distance, so it's mainly another motion, such as a turn, a slide or an approach to the slab.", "in_rev-vdW-DF2": {"apart": {"SiCl3N(C(CH3)(NCH3))(CH3)*": "N to 1 Si", "SiCl2N(C(CH3)(NCH3))(CH3)*": "N to 1 Si; Si to 1 Si", "Cl*": "Cl to 1 Si"}, "along_the_path": {"before": {"eV_against_the_top_on_the_structures_mesh": -0.24, "parting_Si16–Cl19_Å": 2.03, "bonded": "N to 1 Si"}, "top": {"eV_against_the_top_on_the_structures_mesh": 0.0, "parting_Si16–Cl19_Å": 2.07, "bonded": "N to 1 Si"}, "after": {"eV_against_the_top_on_the_structures_mesh": -1.22, "parting_Si16–Cl19_Å": 4.04, "bonded": "N to 1 Si; Si to 1 Si; Cl to 1 Si"}}, "at_the_top": {"bonds_to_the_slab_Å": {"N5–Si(s)": [1.87]}, "own_bonds_Å": {"C1–N5": 1.47, "N5–C6": 1.36, "C6–C7": 1.5, "C6–N11": 1.34, "N11–C12": 1.48, "N11–Si16": 1.82, "Si16–Cl17": 2.06, "Si16–Cl18": 2.12, "Si16–Cl19": 2.07}, "bader_charge_e": -0.4, "bader_charges_e": {"C1": 0.3, "N5": -1.36, "C6": 0.99, "C7": 0.01, "N11": -1.43, "C12": 0.29, "Si16": 2.68, "Cl17": -0.74, "Cl18": -0.73, "Cl19": -0.73}, "work_function_eV": {"clean": 4.74, "with_it": 4.39}, "largest_move_of_a_slab_atom_Å": 0.18, "wavenumbers_cm-1": "77i 26 48 54 71 85 104 129 132 138 158 160 181 190 203 220 240 274 291 335 365 380 423 473 499 565 594 660 832 931 990 1040 1049 1084 1087 1125 1157 1320 1348 1355 1396 1398 1420 1422 1425 1433 1440 1482 2897 2932 2935 2971 3005 3006 3008 3046 3061", "structure_Å": "C1 0.00 0.00 2.52; H2 -1.00 -0.01 2.05; H3 -0.13 -0.11 3.60; H4 0.47 0.98 2.30; N5 0.76 -1.14 1.98; C6 1.91 -1.45 2.65; C7 2.72 -0.38 3.30; H8 2.63 0.57 2.75; H9 3.78 -0.66 3.36; H10 2.38 -0.23 4.33; N11 2.27 -2.74 2.78; C12 1.24 -3.79 2.86; H13 1.21 -4.15 3.90; H14 1.48 -4.63 2.21; H15 0.27 -3.38 2.57; Si16 3.93 -3.38 3.15; Cl17 4.04 -5.44 3.04; Cl18 3.76 -3.15 5.25; Cl19 5.75 -2.41 2.92; Si(s) 0.60 -1.45 0.14"}}, "notes": ["SiCl3N(C(CH3)(NCH3))(CH3)* is taken as it lands from the gas, with no full bond from its Si to the slab. A form with one may be much lower, and may be the one in which it lands on another face.", "Whatever has over nine atoms other than H is in a wider cell than the rest. Each energy is taken against its own cell's clean slab.", "In RPBE the reactant lies above the free molecule at this structure, so that method's rates here mean little."], "run_times": ["a search for a fragment's poses with the learned potential PET-MAD (163 atoms): 1,992 s on 16 vCPUs (AMD EPYC).", "a search for a step's saddles with the learned potential PET-MAD (163 atoms): 2,800 s on 16 vCPUs (AMD EPYC).", "rev-vdW-DF2 search for a saddle and its ends in our DFT code, with the learned potential PET-MAD choosing the steps, 2 runs (163 atoms): 1,539 to 2,220 s each on 16 vCPUs (AMD EPYC, Intel Xeon).", "rev-vdW-DF2 relaxation of a slab in our DFT code (144 atoms): 56 s on 16 vCPUs (AMD EPYC).", "rev-vdW-DF2 single point on a slab in our DFT code, with a search for lower electronic states, 3 runs (144 to 163 atoms): 43 to 505 s each on 16 vCPUs (AMD EPYC).", "r²SCAN+rVV10 single point on a slab in our DFT code, with a search for lower electronic states, 2 runs (144 to 163 atoms): 229 to 778 s each on 16 vCPUs (AMD EPYC, Intel Xeon).", "optB88-vdW single point on a slab in our DFT code, with a search for lower electronic states, 2 runs (144 to 163 atoms): 49 to 103 s each on 16 vCPUs (AMD EPYC).", "RPBE single point on a slab in our DFT code, with a search for lower electronic states, 2 runs (144 to 163 atoms): 35 to 54 s each on 16 vCPUs (AMD EPYC).", "searches for saddles and their ends with a learned potential, and not DFT (163 atoms): 19 s on one shared H100.", "rev-vdW-DF2 force constants of an adsorbate by finite differences in our DFT code, 4 runs (163 atoms): 770 to 3,763 s each on 16 vCPUs (AMD EPYC, Intel Xeon)."]}